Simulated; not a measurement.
{"formula": "CuAsTe", "space_group": "Pnma", "property": "phonon spectrum", "method": {"name": "harmonic phonons by finite displacements in r²SCAN", "program": "The DFT code for the forces and phonopy 4.13 for the interpolation, with our own scripts for the force constants and sums", "known_error": "In our tests on crystals that r²SCAN makes metals without moments, the entropy at 298 K was typically 2% from the measured one and at worst 13% too low (13 crystals), the highest optical frequency at Γ, without any longitudinal shift, typically 4% and at worst 14% (14), and the zone's boundary wasn't tested."}, "notes": ["The force constants are from frozen waves at 9 distinct wavevectors, on a superlattice that is at least 14 Å across. The softest waves were calculated again with more k-points.", "The electrons are smeared by 0.15 eV, which weakens any anomaly that comes from the Fermi surface.", "The sums over the modes are given whether or not the crystal survives to each temperature, and leave out anharmonicity, thermal expansion and the electrons' part.", "The k-points can move a metal's low modes far: in our tests a denser mesh raised one by half in one metal, and made a large imaginary one real in another.", "An instability that the Fermi surface causes between the calculated wavevectors could be missed, as could a weak one to a uniform strain.", "The Debye temperature is that of a Debye spectrum with the same mean frequency, and can lie far from the usual one, which rests on the sound waves.", "The dispersion's lines are in the reciprocal axes of the conventional cell, and run from Γ up to the wave that doubles the primitive cell. A point with * is interpolated, which is least sure for the lowest branches, and can make a real mode imaginary.", "Wavevectors q are in the reciprocal axes of the conventional cell.", "The values leave out spin–orbit coupling.", "The remaining notes are on the crystal's structure and ground state.", "r²SCAN puts Cu's and Ag's filled d levels too high, so such a compound's gap is typically 0.6 to 1.1 eV too narrow, and can close."], "caution": "Some of these results are doubtful; see the notes after them.", "structure": {"cell": {"a": 12.345, "b": 4.21, "c": 5.704}, "sites": [["Cu", "4c", 0.1635, 0.25, 0.1125], ["As", "4c", 0.0173, 0.25, 0.3758], ["Te", "4c", 0.3353, 0.25, 0.3639]], "relaxed_in": "r²SCAN", "starting_structure": "a calculated one from the Materials Project"}, "values": {"has_imaginary_modes": false, "highest_frequency_cm-1": 247, "optical_frequencies_at_gamma_cm-1": [36, 45, 55, 58, 61, 65, 72, 75, 87, 91, 96, 106, 132, 140, 144, 148, 149, 158, 164, 170, 173, 184, 186, 188, 189, 189, 190, 200, 205, 205, 209, 242, 245], "frequencies_at_zone_boundary_cm-1": {"q = (1/2, 0, 0)": [22, 22, 32, 32, 52, 52, 53, 53, 69, 69, 81, 81, 90, 90, 120, 120, 144, 144, 147, 147, 159, 159, 172, 172, 187, 187, 187, 187, 190, 190, 200, 200, 207, 207, 241, 241], "q = (0, 0, 1/2)": [43, 43, 45, 45, 50, 50, 58, 58, 62, 62, 65, 65, 98, 98, 119, 119, 138, 138, 166, 166, 170, 170, 170, 170, 187, 187, 188, 188, 190, 190, 200, 200, 207, 207, 247, 247], "q = (1/2, 0, 1/2)": [43, 43, 45, 45, 48, 48, 64, 64, 65, 65, 65, 65, 103, 103, 106, 106, 141, 141, 167, 167, 169, 169, 170, 170, 186, 186, 188, 188, 190, 190, 200, 200, 207, 207, 247, 247], "q = (0, 1/2, 1/2)": [45, 45, 49, 49, 70, 70, 73, 73, 88, 88, 91, 91, 134, 134, 149, 149, 155, 155, 156, 156, 168, 168, 168, 168, 181, 181, 181, 181, 189, 189, 194, 194, 224, 224, 224, 224], "q = (1/2, 1/2, 1/2)": [53, 53, 53, 53, 73, 73, 73, 73, 85, 85, 85, 85, 141, 141, 141, 141, 156, 156, 156, 156, 169, 169, 169, 169, 181, 181, 181, 181, 191, 191, 191, 191, 224, 224, 224, 224], "q = (0, 1/2, 0)": [57, 57, 62, 62, 62, 62, 73, 73, 80, 80, 85, 85, 122, 122, 140, 140, 154, 154, 169, 169, 172, 172, 176, 176, 180, 180, 184, 184, 191, 191, 196, 196, 225, 225, 226, 226], "q = (1/2, 1/2, 0)": [61, 61, 61, 61, 69, 69, 69, 69, 82, 82, 82, 82, 127, 127, 127, 127, 164, 164, 164, 164, 173, 173, 173, 173, 182, 182, 182, 182, 193, 193, 193, 193, 226, 226, 226, 226]}, "dispersion_cm-1": {"(ζ, 0, 0)": {"ζ = 0": [0, 0, 0, 36, 45, 55, 58, 61, 65, 72, 75, 87, 91, 96, 106, 132, 140, 144, 148, 149, 158, 164, 170, 173, 184, 186, 188, 189, 189, 190, 200, 205, 205, 209, 242, 245], "ζ = 1/4*": [11, 16, 28, 31, 47, 48, 54, 66, 71, 71, 74, 80, 88, 97, 111, 128, 142, 146, 147, 149, 158, 162, 170, 173, 185, 186, 188, 188, 190, 190, 199, 203, 206, 209, 241, 244], "ζ = 1/2": [22, 22, 32, 32, 52, 52, 53, 53, 69, 69, 81, 81, 90, 90, 120, 120, 144, 144, 147, 147, 159, 159, 172, 172, 187, 187, 187, 187, 190, 190, 200, 200, 207, 207, 241, 241]}, "(0, ζ, 0)": {"ζ = 0": [0, 0, 0, 36, 45, 55, 58, 61, 65, 72, 75, 87, 91, 96, 106, 132, 140, 144, 148, 149, 158, 164, 170, 173, 184, 186, 188, 189, 189, 190, 200, 205, 205, 209, 242, 245], "ζ = 1/4*": [31, 39, 49, 58, 60, 60, 71, 71, 74, 82, 84, 89, 95, 114, 115, 140, 150, 152, 154, 157, 159, 174, 175, 175, 180, 183, 185, 188, 190, 194, 200, 206, 211, 214, 240, 241], "ζ = 1/2": [57, 57, 62, 62, 62, 62, 73, 73, 80, 80, 85, 85, 122, 122, 140, 140, 154, 154, 169, 169, 172, 172, 176, 176, 180, 180, 184, 184, 191, 191, 196, 196, 225, 225, 226, 226]}, "(0, 0, ζ)": {"ζ = 0": [0, 0, 0, 36, 45, 55, 58, 61, 65, 72, 75, 87, 91, 96, 106, 132, 140, 144, 148, 149, 158, 164, 170, 173, 184, 186, 188, 189, 189, 190, 200, 205, 205, 209, 242, 245], "ζ = 1/4*": [29, 33, 42, 44, 48, 49, 49, 52, 65, 66, 68, 83, 85, 105, 113, 132, 139, 139, 156, 159, 161, 167, 170, 171, 186, 187, 187, 189, 189, 190, 199, 203, 206, 208, 243, 247], "ζ = 1/2": [43, 43, 45, 45, 50, 50, 58, 58, 62, 62, 65, 65, 98, 98, 119, 119, 138, 138, 166, 166, 170, 170, 170, 170, 187, 187, 188, 188, 190, 190, 200, 200, 207, 207, 247, 247]}}, "density_of_states": {"bin_width_cm-1": 20, "percent_of_modes": [0, 2, 11, 14, 8, 3, 6, 8, 15, 19, 7, 4, 3]}, "mean_frequency_cm-1": 138, "mean_frequency_by_element_cm-1": {"Cu": 140, "As": 154, "Te": 118}, "debye_temperature_of_the_mean_frequency_K": 264, "widest_gap_cm-1": 0, "zero_point_energy_meV_per_atom": 25.6, "vibrational_free_energy_meV_per_atom": {"50 K": 25, "100 K": 19, "200 K": -5, "298 K": -40, "600 K": -191, "1000 K": -451}, "vibrational_entropy_J_per_K_mol_atoms": {"50 K": 5.7, "100 K": 15.2, "200 K": 29.5, "298 K": 38.9, "600 K": 55.9, "1000 K": 68.6}, "isochoric_heat_capacity_J_per_K_mol_atoms": {"50 K": 9.5, "100 K": 17.8, "200 K": 22.7, "298 K": 23.9, "600 K": 24.7, "1000 K": 24.8}, "isochoric_specific_heat_at_298_K_J_per_g_K": 0.269, "mean_on_site_force_constant_N_per_m": {"Cu": 85, "As": 122, "Te": 130}, "rms_displacement_along_one_axis_at_298_K_Å": {"Cu": 0.119, "As": 0.105, "Te": 0.103}, "rms_displacement_along_one_axis_at_0_K_Å": {"Cu": 0.049, "As": 0.044, "Te": 0.039}, "rms_displacement_by_axis_at_298_K_Å": {"Cu": {"a": 0.114, "b": 0.12, "c": 0.122}, "As": {"a": 0.096, "b": 0.112, "c": 0.105}, "Te": {"a": 0.099, "b": 0.105, "c": 0.105}}}, "ground_state": {"method": "r²SCAN", "program": "dft", "energy_above_hull_meV_per_atom": 0, "magnetic_order": "none"}, "notes_on_the_results": {"notes": ["The zone's boundary is listed only where a wave doubles the cell. The softest mode there has 47% of its kinetic energy on Te, 29% on As and 24% on Cu, and moves the atoms mostly along b.", "The spectrum has no gap wider than 6 cm⁻¹.", "It's calculated as a metal, without LO–TO splitting, so if the real crystal has a gap, the top of each band of modes may be too low."]}, "run_times": {"this_property": ["r²SCAN single point, 76 runs: from 32 s (12 atoms, 768 k-points) to 8.8 min (24 atoms, 384 k-points) on 16 vCPUs, summing to 3.8 h.", "phonopy, phonon spectrum and thermal properties from given force constants (12 atoms): 2 s on 4 vCPUs (Intel Xeon).", "phonopy, phonon density of states from given force constants (12 atoms): 2 s on 4 vCPUs (Intel Xeon).", "phonopy, phonon dispersion from given force constants (12 atoms): 2 s on 4 vCPUs (Intel Xeon).", "Together these used 61 vCPU-hours."]}}